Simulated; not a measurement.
{"formula": "SrCa10Ag3", "space_group": "Fm-3m", "property": "electric field gradients and quadrupole couplings", "method": {"name": "r²SCAN", "program": "dft", "known_error": "In our tests on 74 crystals, 83 quadrupole couplings of various elements lay typically 10% from the measured ones, and within 25% four times in five, though small ones can be far off."}, "notes": ["The gradients are for atoms at rest. Vzz is the tensor's principal value of largest size. A coupling is the size of eQVzz/h, for the isotope's tabulated quadrupole moment Q (Stone, IAEA, INDC(NDS)-0833, 2021). A site's number counts its element's sites in the structure's order."], "caution": "Some of these results are doubtful; see the notes after them.", "structure": {"cell": {"a": 16.146}, "sites": [["Sr", "8c", 0.25, 0.25, 0.25], ["Ca", "32f", 0.3862, 0.3862, 0.3862], ["Ca", "48h", 0, 0.1686, 0.1686], ["Ag", "24e", 0.2717, 0, 0]], "relaxed_in": "r²SCAN", "starting_structure": "a calculated one from the Alexandria database"}, "values": {"sites": {"Sr": {"Vzz_1e21_V_per_m2": 0.0}, "Ca1": {"Vzz_1e21_V_per_m2": 2.12, "asymmetry": 0.0, "Vzz_axis": "along ⟨111⟩", "isotope": "43Ca", "quadrupole_coupling_size_MHz": 2.1, "highest_NQR_line_MHz": 0.449}, "Ca2": {"Vzz_1e21_V_per_m2": -2.29, "asymmetry": 0.58, "Vzz_axis": "along ⟨110⟩", "isotope": "43Ca", "quadrupole_coupling_size_MHz": 2.26, "highest_NQR_line_MHz": 0.468}, "Ag": {"Vzz_1e21_V_per_m2": 1.03, "asymmetry": 0.0}}}, "ground_state": {"method": "r²SCAN", "program": "dft", "energy_above_hull_meV_per_atom": 46, "magnetic_order": "none"}, "notes_on_the_results": {"notes": ["At Ag, a coarser mesh of k-points may change the gradient by up to a quarter, or by 0.04 × 10²¹ V/m² where it is small."]}, "run_times": {"this_property": ["r²SCAN single point with electric field gradients, 2 runs (28 atoms): 17 s (4×4×4 k-mesh) and 23 s (5×5×5 k-mesh) on 16 vCPUs (Intel Xeon)."]}}